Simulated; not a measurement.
{"formula": "RhSbSe", "space_group": "P2_13", "property": "point defect", "of": {"defect": "Cl on Se's site"}, "method": {"name": "HSE06 supercell at one k-point, with the atoms held where r²SCAN left them after a search in PBEsol, and corrected for its size", "program": "VASP 6.6.1, with our DFT code for the band gap and the permittivities, and pydefect 0.10.1 for the correction", "known_error": "Twenty donors' levels were 0.13 eV from measured ones on average, but the eight deeper than 0.1 eV were 0.3 off and the worst 1.2."}, "notes": ["Charges from +1 to −1 were calculated, in a supercell of 48 atoms whose images lie 10.8 Å apart. There, at one mean-value k-point, away from Γ, VASP relaxed ten defect structures with PBEsol, and then, with r²SCAN, the best at each charge that the defect held. A relaxation stops, often at its first step in the second functional, once it is predicted to gain under 4 meV more in the first or 8 meV in the second, and that gain is counted. One that runs out of steps may have up to 50 meV left. The size correction (after Kumagai and Oba) uses a static permittivity of 25.", "Only the nearest neighbours are listed, so longer bonds may be left out.", "A shallow level's depth isn't the hybrid's own, since the model takes its mass and permittivity from the study in r²SCAN."], "caution": "Some of these results are doubtful; see the notes after them.", "structure": {"cell": {"a": 6.224}, "sites": [["Rh", "4a", 0.2539, 0.2539, 0.2539], ["Sb", "4a", 0.6271, 0.6271, 0.6271], ["Se", "4a", 0.8713, 0.8713, 0.8713]], "relaxed_in": "r²SCAN", "starting_structure": "a calculated one from the Materials Project"}, "values": {"host_band_gap_eV": 1.19, "stable_charges": [1, 0], "further_charges_may_be_stable": true, "transition_levels": [{"charges": "+1/0", "above_valence_band_eV": 1.14, "below_conduction_band_eV": 0.05, "kind": "shallow donor"}]}, "ground_state": {"method": "r²SCAN", "program": "our DFT code", "energy_above_hull_meV_per_atom": 0, "magnetic_order": "none"}, "notes_on_the_results": {"notes": ["VASP then ran HSE06 on two of the defect's structures and on the perfect cell, with the atoms held. Those are the states that were stable in r²SCAN or might become so, and the hybrid hasn't tested any other charge. The valence-band top is the perfect cell's highest level, moved by r²SCAN's step from its k-point to the true top, and the gap of 1.2 eV is HSE06's by our DFT code. These values leave out spin–orbit coupling, which narrows the ground state's gap by 0.05 eV.", "As the Fermi level rises through the gap, the defect's charge goes from +1 to 0. (+1/0) is shallow: no deeper state of its electron was found, and a hydrogen-like model with a calculated band mass of 2.3 free-electron masses binds it by roughly 0.051 eV. No negative state was found to be stable in the gap.", "Counting from the valence-band top, the study from r²SCAN's energies, in the same gap, has (+1/0) shallow, about 0.051 eV from the conduction-band bottom by a hydrogen-like model.", "At a charge of +1, it has 3 Rh at 2.59 to 2.63 Å and 1 Sb at 2.70 Å, where Se had 3 Rh at 2.57 Å and 1 Sb at 2.63 Å.", "In HSE06 some of the charge is in a band at a charge of 0, so that state is left out.", "This method can miss carriers that trap themselves on low-spin Co in its oxides, so it may miss one on Rh here, and a shallow level may in truth be deep. At a charge of −1 the extra electrons spread widely from each of the search's usual starting structures that settled in PBEsol, whose conduction band lies too low. So four distorted starting structures were relaxed again at a k-point where that band lies 0.12 eV higher. None gave a settled structure with those electrons localised in the gap. A DX centre isn't ruled out.", "These further numbers aren't settled. A state at a charge of 0 isn't counted, since some of the charge is in a band. If it is counted, then by HSE06's own states, at +1 and 0, (+1/0) lies 0.13 eV below the conduction-band bottom. The energy of so spread an electron depends on the cell. At its one k-point, the perfect crystal's lowest empty level lies 0.15 eV above the conduction-band bottom, and the electron gains up to 0.14 eV by exchange with itself.", "The remaining notes are on the crystal's structure and ground state.", "Without spin–orbit coupling, a narrow gap in r²SCAN of a compound of Sb, Te, Hg or Tl can be too wide as well as too narrow."]}, "run_times": {"this_property": ["Our DFT code, HSE06 single point with band energies (12 atoms, 54 k-points, bands at 5 k-points): 1.7 min on 16 vCPUs (AMD EPYC).", "Our DFT code, HSE06 single point (12 atoms, 54 k-points): 33 s on 16 vCPUs (AMD EPYC).", "Our DFT code, r²SCAN single point with band energies (12 atoms, 5×5×5 k-mesh, bands at 4 k-points): 10 s on 4 vCPUs (AMD EPYC).", "Our DFT code, r²SCAN DFPT Γ-point phonons, permittivity and Born charges with their ground state (12 atoms, 5×5×5 k-mesh, further k-points of its own for the field's response): 73 s on 16 vCPUs (AMD EPYC).", "pydefect, finite-size charge corrections, 10 runs: 2 to 3 s each on 4 vCPUs, summing to 21 s.", "Its runs, timed or not, include those on the perfect crystal, and the semilocal search for the defect's structures."]}}